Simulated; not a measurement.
{"material": "amorphous SiO₂/largely crystalline HfO₂ with an oxide layer of 50% Bi and 50% La", "family": "dipole layers between amorphous silica and largely crystalline hafnia", "design": {"dopant": "La", "codopant": "Bi", "share": 50}, "added_cations_1e14_per_cm2": {"Bi": 3.63, "La": 3.63}, "method": "Learned potentials made this structure. NEP89 quenched the two films, and PET-MAD relaxed them, and then, with every mass set to 25 u, melted the middle of the stack at 5000 K, held it at 3200 K for 4.5 ps, cooled it to 1400 K in 9 ps and then to 100 K, and relaxed it. r²SCAN at 500 eV (PAW, Γ point, dipole correction) then relaxed it for up to 12 steps, towards 0.12 eV/Å. Atoms tagged 0 stayed where the potentials put them, and those tagged 2 moved as one body. The undoped stacks' and crystalline oxides' values were calculated beforehand in the DFT code, with the same PAW files. A threshold shift is the vacuum step of a blank, which is the same stack with a layer of HfO₂, less this stack's.", "check_against_measurements": "This method missed its check: for six elements, differences between mean shifts were 0.32 V off, where 0.25 was allowed and predicting no change gives 0.44. That supports a large change's direction, and not its size. The other quantities are unchecked. No measured shift was compared for Bi.", "limits": "There is no silicon channel, gate metal or fixed charge, and the layer was put at the interface by hand. The potentials have no explicit long-range electrostatics. PET-MAD's energies favour large dipoles more than r²SCAN's do, so it probably exaggerates differences between layers. The slab's free faces can set its gap. The melt's height is fixed by an assumed volume for each oxide, which the added thickness mostly repeats.", "note": "This is one small glass. Its step scatters from glass to glass by 0.6 to 1.2 V, depending on the layer, so only the mean of many is a prediction. A state's shares are as the DFT code divides it among the atoms, and another division would give other shares.", "zero_of_the_shifts": "The blank only adds HfO₂ to HfO₂, which should shift nothing, yet its vacuum step lies 0.26 ± 0.05 V from that of the stack with no layer, for an unknown cause. So the zero of these shifts is unsure by about that much, and those from the blank were mostly more negative than the measured ones.", "threshold_shift_of_all_cells_V": {"mean": -0.727, "standard_error": 0.077, "cells": 128, "mean_from_the_stack_with_no_layer": -0.463}, "r2SCAN": {"vacuum_step_hafnia_less_silica_eV": -0.608, "slab_gap_eV": 2.33, "highest_filled_state_shares": {"O": 0.95, "Si": 0.0, "Hf": 0.04, "Bi": 0.0, "La": 0.0}, "lowest_empty_state_shares": {"O": 0.39, "Si": 0.02, "Hf": 0.01, "Bi": 0.57, "La": 0.01}, "threshold_shift_V": -0.885, "largest_force_left_eV_per_angstrom": 0.082, "dopants": {"Bi": {"effective_coordination_number": 3.05, "oxygen_bond_angstrom": 2.121, "share_of_its_oxygens_on_Si": 0.18, "share_of_its_oxygens_on_Hf": 0.64}, "La": {"effective_coordination_number": 5.82, "oxygen_bond_angstrom": 2.444, "share_of_its_oxygens_on_Si": 0.4, "share_of_its_oxygens_on_Hf": 0.55}}, "Si_O_Si_bridges": 43, "oxygens_on_one_Si": 10, "O_O_bonds": 0}, "HSE06_on_that_structure": {"vacuum_step_hafnia_less_silica_eV": -0.662, "slab_gap_eV": 3.101}, "structure_from_the_learned_potentials": {"cell_angstrom": [10.5, 10.5, 30.0], "elements": "O Si Si O O Si Si O O Si O O Si O O O O O Si O O O O O O O O O Si O O Si O O O Si Si O O O Si O O O Si O O Si O O Si Si Si O Si O O O O Si O O Si Si Si O Si Si O O O O Hf Hf O Hf Hf O O O Hf Hf O O O O O O O O O O Hf O O O Hf Hf Hf O O O O O O Hf O Hf O O O O O O O O O Hf Hf Hf O O O Hf O O O Hf O O Hf Hf Hf O O Hf O O Hf O O Hf O Hf Bi O O La Bi La La O O O La O O O O Bi O Bi O O", "tags": "10001011111010010011000010101010111011110000100001011100011010100010011012111211221212221212222112122111222112121122222121111112121121222211112211111111111111111111", "positions_angstrom": [[9.893, 0.111, 10.0], [2.773, 7.508, 6.263], [5.548, 6.995, 7.067], [3.584, 1.217, 8.008], [2.27, 1.292, 10.307], [3.217, 6.475, 8.774], [10.332, 4.606, 10.71], [0.465, 3.07, 10.767], [4.632, 0.167, 10.183], [4.604, 9.56, 11.385], [8.391, 2.493, 9.323], [2.497, 7.604, 7.863], [1.368, 1.916, 11.496], [8.548, 8.969, 6.105], [0.393, 4.509, 6.842], [0.942, 8.506, 12.886], [6.854, 7.806, 7.579], [10.115, 5.268, 9.205], [3.703, 1.377, 9.594], [5.109, 8.023, 11.103], [9.142, 8.653, 8.676], [6.147, 5.694, 6.306], [2.276, 0.732, 5.876], [8.913, 0.657, 7.642], [0.483, 5.624, 11.722], [10.33, 0.14, 5.498], [0.809, 0.434, 12.047], [8.212, 4.478, 7.549], [1.462, 9.418, 11.684], [4.796, 1.503, 5.726], [8.78, 4.276, 11.246], [2.027, 4.667, 6.796], [3.01, 6.672, 10.346], [8.608, 9.573, 12.213], [4.129, 2.894, 9.969], [0.05, 9.358, 9.096], [5.354, 3.917, 9.818], [3.874, 6.327, 12.819], [5.494, 10.066, 12.649], [1.378, 3.676, 15.236], [6.69, 4.342, 7.006], [7.545, 0.778, 5.382], [4.416, 7.71, 6.111], [2.776, 3.269, 6.386], [8.619, 0.083, 11.019], [5.593, 3.934, 8.149], [2.401, 5.958, 5.828], [9.656, 5.201, 7.657], [9.346, 6.672, 7.046], [8.348, 1.621, 11.811], [8.824, 0.057, 6.11], [1.998, 2.277, 14.452], [10.31, 4.143, 15.615], [1.056, 8.781, 10.224], [1.202, 10.078, 6.203], [2.55, 5.073, 8.284], [4.798, 6.534, 8.428], [9.364, 2.901, 16.06], [5.178, 5.31, 10.643], [6.364, 1.635, 6.139], [6.446, 3.178, 10.798], [6.475, 1.238, 7.721], [8.026, 2.927, 10.831], [3.366, 1.736, 6.493], [7.773, 1.135, 8.705], [0.888, 9.844, 7.794], [4.335, 6.567, 11.305], [8.456, 7.984, 7.371], [6.737, 3.186, 5.894], [2.022, 2.609, 12.808], [7.382, 0.146, 9.932], [1.851, 8.677, 5.61], [4.604, 3.473, 20.456], [4.604, 2.172, 24.192], [1.888, 2.427, 18.71], [7.899, 3.384, 20.55], [1.066, 8.783, 20.244], [2.853, 1.023, 24.616], [0.621, 7.475, 18.543], [6.222, 8.163, 16.596], [2.851, 10.089, 23.089], [6.356, 10.088, 23.087], [9.572, 7.487, 14.607], [4.604, 3.425, 22.61], [8.17, 4.416, 18.714], [6.356, 8.715, 24.557], [9.854, 8.714, 24.568], [8.115, 8.677, 22.606], [4.666, 2.021, 18.817], [2.852, 6.276, 24.618], [6.39, 9.871, 21.005], [4.604, 0.7, 22.801], [9.851, 4.834, 23.093], [8.103, 5.953, 22.798], [6.355, 1.023, 24.615], [2.986, 7.534, 19.917], [8.081, 8.514, 20.471], [4.603, 7.422, 24.189], [2.935, 0.805, 19.411], [1.096, 8.676, 22.606], [8.106, 3.427, 22.609], [6.81, 0.977, 17.208], [10.271, 5.288, 16.775], [6.248, 2.124, 20.805], [1.103, 0.704, 22.8], [2.85, 4.836, 23.096], [4.602, 5.95, 22.803], [1.432, 3.464, 20.399], [4.414, 4.763, 18.833], [6.355, 3.464, 24.563], [2.918, 4.634, 21.02], [8.106, 0.703, 22.797], [6.334, 3.76, 16.806], [9.814, 9.651, 20.9], [1.102, 3.425, 22.613], [2.849, 8.716, 24.557], [6.354, 6.275, 24.616], [8.106, 2.17, 24.191], [6.354, 4.836, 23.092], [7.876, 2.749, 17.349], [4.605, 8.675, 22.606], [4.46, 5.85, 16.286], [9.866, 4.187, 20.758], [6.325, 0.714, 19.361], [1.189, 5.008, 19.088], [1.413, 10.114, 18.916], [6.246, 7.464, 19.973], [8.105, 7.422, 24.188], [9.392, 7.001, 20.519], [9.849, 3.462, 24.567], [7.549, 9.601, 16.814], [10.232, 7.464, 16.568], [1.1, 7.423, 24.19], [7.682, 9.643, 18.822], [9.85, 6.271, 24.618], [9.854, 10.084, 23.091], [9.853, 1.019, 24.618], [1.101, 5.951, 22.802], [4.64, 8.559, 20.497], [6.893, 6.043, 14.695], [2.825, 9.842, 21.003], [9.788, 5.74, 19.067], [2.853, 3.465, 24.568], [1.103, 2.169, 24.195], [8.474, 6.234, 13.365], [8.149, 1.9, 19.19], [9.493, 9.366, 16.464], [1.541, 6.346, 13.635], [2.596, 6.364, 18.167], [9.986, 10.003, 14.162], [6.393, 6.026, 17.944], [4.62, 9.984, 19.07], [6.359, 4.642, 20.916], [7.508, 10.402, 14.801], [4.045, 3.391, 16.888], [9.82, 4.794, 14.199], [1.012, 1.07, 14.751], [3.524, 2.173, 14.972], [3.063, 9.478, 11.84], [6.415, 1.095, 13.602], [2.982, 2.094, 20.937], [5.173, 7.212, 14.902], [8.608, 6.988, 17.848], [1.57, 7.217, 15.836]]}, "structure_after_r2SCAN": {"cell_angstrom": [10.5, 10.5, 30.0], "elements": "O Si Si O O Si Si O O Si O O Si O O O O O Si O O O O O O O O O Si O O Si O O O Si Si O O O Si O O O Si O O Si O O Si Si Si O Si O O O O Si O O Si Si Si O Si Si O O O O Hf Hf O Hf Hf O O O Hf Hf O O O O O O O O O O Hf O O O Hf Hf Hf O O O O O O Hf O Hf O O O O O O O O O Hf Hf Hf O O O Hf O O O Hf O O Hf Hf Hf O O Hf O O Hf O O Hf O Hf Bi O O La Bi La La O O O La O O O O Bi O Bi O O", "tags": "10001011111010010011000010101010111011110000100001011100011010100010011012111211221212221212222112122111222112121122222121111112121121222211112211111111111111111111", "positions_angstrom": [[9.905, 0.128, 9.97], [2.773, 7.508, 6.263], [5.548, 6.995, 7.067], [3.584, 1.217, 8.008], [2.277, 1.263, 10.262], [3.217, 6.475, 8.774], [10.353, 4.582, 10.694], [0.463, 3.038, 10.704], [4.666, 0.16, 10.148], [4.641, 9.56, 11.358], [8.39, 2.492, 9.312], [2.497, 7.604, 7.863], [1.367, 1.889, 11.437], [8.548, 8.969, 6.105], [0.393, 4.509, 6.842], [1.011, 8.491, 12.87], [6.854, 7.806, 7.579], [10.115, 5.268, 9.205], [3.723, 1.366, 9.588], [5.132, 8.016, 11.083], [9.142, 8.653, 8.676], [6.147, 5.694, 6.306], [2.276, 0.732, 5.876], [8.913, 0.657, 7.642], [0.519, 5.596, 11.694], [10.33, 0.14, 5.498], [0.825, 0.412, 12.007], [8.212, 4.478, 7.549], [1.496, 9.404, 11.658], [4.796, 1.503, 5.726], [8.805, 4.255, 11.24], [2.027, 4.667, 6.796], [3.019, 6.676, 10.342], [8.665, 9.528, 12.169], [4.144, 2.878, 9.98], [0.05, 9.358, 9.096], [5.363, 3.906, 9.821], [3.892, 6.313, 12.796], [5.531, 10.081, 12.612], [1.414, 3.66, 15.126], [6.69, 4.342, 7.006], [7.545, 0.778, 5.382], [4.416, 7.71, 6.111], [2.776, 3.269, 6.386], [8.641, 0.068, 11.006], [5.593, 3.934, 8.149], [2.401, 5.958, 5.828], [9.656, 5.201, 7.657], [9.346, 6.672, 7.046], [8.361, 1.601, 11.798], [8.824, 0.057, 6.11], [2.046, 2.263, 14.361], [10.333, 4.094, 15.515], [1.056, 8.767, 10.211], [1.202, 10.078, 6.203], [2.55, 5.073, 8.284], [4.798, 6.534, 8.428], [9.418, 2.838, 15.979], [5.182, 5.305, 10.626], [6.364, 1.635, 6.139], [6.464, 3.178, 10.796], [6.475, 1.238, 7.721], [8.042, 2.914, 10.826], [3.366, 1.736, 6.493], [7.773, 1.135, 8.705], [0.888, 9.844, 7.794], [4.35, 6.568, 11.288], [8.456, 7.984, 7.371], [6.737, 3.186, 5.894], [2.038, 2.599, 12.725], [7.399, 0.135, 9.924], [1.851, 8.677, 5.61], [4.631, 3.415, 20.362], [4.632, 2.097, 24.095], [1.909, 2.387, 18.616], [7.921, 3.317, 20.461], [1.119, 8.746, 20.145], [2.881, 0.949, 24.519], [0.637, 7.414, 18.498], [6.258, 8.131, 16.504], [2.879, 10.014, 22.992], [6.384, 10.013, 22.99], [9.664, 7.422, 14.539], [4.631, 3.35, 22.514], [8.205, 4.343, 18.612], [6.384, 8.64, 24.46], [9.882, 8.639, 24.472], [8.142, 8.602, 22.509], [4.687, 1.983, 18.719], [2.879, 6.201, 24.521], [6.413, 9.81, 20.904], [4.632, 0.625, 22.704], [9.879, 4.759, 22.996], [8.131, 5.878, 22.701], [6.382, 0.948, 24.518], [3.006, 7.48, 19.849], [8.104, 8.459, 20.378], [4.631, 7.348, 24.092], [2.96, 0.762, 19.3], [1.123, 8.602, 22.509], [8.134, 3.352, 22.512], [6.819, 0.945, 17.121], [10.328, 5.244, 16.666], [6.266, 2.057, 20.712], [1.13, 0.629, 22.703], [2.878, 4.761, 22.999], [4.63, 5.875, 22.706], [1.454, 3.4, 20.311], [4.444, 4.72, 18.735], [6.383, 3.39, 24.466], [2.95, 4.566, 20.918], [8.134, 0.628, 22.7], [6.404, 3.702, 16.696], [9.845, 9.57, 20.79], [1.13, 3.35, 22.516], [2.877, 8.641, 24.46], [6.381, 6.2, 24.519], [8.134, 2.095, 24.094], [6.381, 4.762, 22.996], [7.934, 2.695, 17.271], [4.632, 8.6, 22.509], [4.504, 5.785, 16.153], [9.893, 4.113, 20.666], [6.346, 0.665, 19.265], [1.217, 4.964, 19.017], [1.452, 10.055, 18.798], [6.253, 7.422, 19.848], [8.133, 7.348, 24.092], [9.335, 6.892, 20.442], [9.877, 3.387, 24.47], [7.567, 9.576, 16.73], [10.264, 7.429, 16.518], [1.128, 7.348, 24.093], [7.712, 9.596, 18.723], [9.878, 6.196, 24.521], [9.882, 10.01, 22.994], [9.881, 0.944, 24.521], [1.129, 5.876, 22.705], [4.671, 8.517, 20.402], [6.913, 6.063, 14.558], [2.856, 9.8, 20.898], [9.808, 5.674, 18.996], [2.881, 3.39, 24.471], [1.13, 2.095, 24.098], [8.524, 6.237, 13.268], [8.177, 1.831, 19.108], [9.504, 9.32, 16.379], [1.571, 6.317, 13.647], [2.63, 6.302, 18.116], [10.047, 9.972, 14.135], [6.426, 5.98, 17.84], [4.649, 9.933, 18.966], [6.383, 4.572, 20.813], [7.55, 10.404, 14.728], [4.114, 3.364, 16.778], [9.793, 4.722, 14.111], [1.089, 1.046, 14.691], [3.59, 2.179, 14.834], [3.096, 9.488, 11.792], [6.406, 1.119, 13.6], [2.996, 2.024, 20.842], [5.187, 7.203, 14.818], [8.645, 6.919, 17.759], [1.607, 7.233, 15.792]]}, "run_times": ["melt and quench of 2 cells with the learned potential PET-MAD, 64 runs (164 atoms): 2,328 to 7,603 s each on 4 vCPUs (AMD EPYC, Intel Xeon).", "r²SCAN relaxation, 128 runs (164 atoms): 131 to 1,027 s each on 16 vCPUs (AMD EPYC, Intel Xeon).", "HSE06 single point, 4 runs (164 atoms): 417 to 1,067 s each on 16 vCPUs (AMD EPYC, Intel Xeon)."]}